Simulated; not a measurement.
{"formula": "Ag2FeScO4", "space_group": "P-3m1", "property": "refractive index and optical absorption", "method": {"name": "r²SCAN+U by independent particles, moved to HSE06's gap, without excitons, local fields, phonons or spin–orbit coupling", "program": "dft", "known_error": "We have no test on magnets, and in our tests on 54 other crystals with direct gaps over 1.2 eV, it missed the refractive index measured below the gap by 3% on average."}, "notes": ["In a magnet one shift for all transitions is crude, and those within an ion's own shell, which colour many such crystals, are missing. Its magnetic order, with its orbitals, has less symmetry than the given structure, and so adds to any difference between polarisations. Domains, or warmth, would average that part out.", "The onsets share the error of HSE06's gap. In our tests on 44 magnetic insulators of 3d metals, HSE06 missed the measured gap, mostly an edge of absorption, by 0.7 eV on average, and was usually too wide.", "The remaining notes are on the crystal's structure and ground state.", "In our tests on oxides, the gap in r²SCAN with a U missed measured ones by 0.5 eV on average, and was about as often too wide as too narrow.", "r²SCAN+U can choose the wrong magnetic order, or give one to a crystal that really has none."], "caution": "Some of these results are doubtful; see the notes after them.", "values": {"refractive_index_at_long_wavelengths": 2.35, "electronic_permittivity": 5.51, "refractive_index_at_589_nm": 2.5, "refractive_index_at_589_nm_by_polarisation": {"across c": 2.55, "along c": 2.39}, "birefringence_at_long_wavelengths": 0.118, "birefringence_at_589_nm": 0.169, "abbe_number": 9.7, "onset_of_direct_absorption_at_1_per_μm_eV": 2.79, "onset_above_band_gap_eV": 0.0, "onset_of_direct_absorption_at_10_per_μm_eV": 3.58, "direct_absorption_at_589_nm_per_μm": 0, "efficiency_of_an_ideal_solar_cell_0.5_μm_thick_by_direct_absorption_percent": 7.2}, "structure": {"cell": {"a": 3.129, "c": 12.405}, "sites": [["Ag", "2d", "1/3", "2/3", 0.2472], ["Fe", "1a", 0, 0, 0], ["Sc", "1b", 0, 0, 0.5], ["O", "2d", "1/3", "2/3", 0.0793], ["O", "2d", "1/3", "2/3", 0.4149]], "relaxed_in": "r²SCAN+U (U = 2.5 eV on Fe)", "starting_structure": "a calculated one from the Open Quantum Materials Database"}, "ground_state": {"method": "r²SCAN+U", "program": "dft", "energy_above_hull_meV_per_atom": 13, "magnetic_order": "antiferromagnetic"}, "notes_on_the_results": {"notes": ["Every transition is moved up by 0.87 eV, which makes the least direct gap 2.78 eV, as in HSE06. That is also its band gap.", "The transition across r²SCAN+U's least direct gap is weak: its Kane energy 2|p|²/m is 0.11 eV, as a mean over polarisations (0.17 across c and 0.00 along c). The first transition at that point whose mean Kane energy is 1 eV or more lies 2.52 eV higher.", "Some polarisation reaches 1 per μm at 2.78 eV, and at 2.97 eV all of them do, a spread of 0.18 eV. By axis, it is first reached at 2.78 eV across c and 2.96 eV along c.", "Up to 10 eV, the mean ε₂, smoothed, has a peak of 8.8 at 5.2 eV.", "Sunlight (AM1.5G) offers 3.2 mA/cm² above the band gap of 2.78 eV, of which a film 500 nm thick on a mirror, with no reflection at its front, absorbs 3.1. With only the radiative loss of a perfect absorber with that gap, a film's efficiency would be 7.2%.", "The order of its spins splits polarisations that the given structure makes alike, so the spread of the onsets is unsure, and the birefringence may owe something to that order.", "The remaining notes are on the crystal's structure and ground state.", "In its magnetic order, a distortion shifts atoms by up to 0.01 Å, which is averaged out in the structure that is given."]}, "run_times": {"this_property": ["HSE06 single point with band energies (32 atoms, 25 k-points, bands at 8 k-points, spin-polarised): 1.9 min on 32 vCPUs (AMD EPYC).", "r²SCAN+U single point with independent-particle optics, 2 runs (32 atoms, 144 k-points, spin-polarised): 68 s (1 k-point for the optics, 85 empty bands) and 60 min (132 empty bands) on 16 vCPUs (AMD EPYC).", "Together these used 17 vCPU-hours."]}}